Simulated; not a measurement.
{"formula": "LaScAgGa", "space_group": "F-43m", "property": "relaxed structure and formation energy", "method": {"name": "r²SCAN", "program": "dft", "known_error": "On alloys and other crystals with few anions or none in our tests, it missed measured formation enthalpies by 0.05 eV per atom and volumes by 1.5% on average. Its competing phases and elements may have used any of our builds. Put on one zero, their energies agreed within 0.13 meV per atom in nine of ten, but about one magnetic run in fifty ended in another state."}, "notes": ["A learned potential took the relaxation's first steps, and DFT finished it. No distortion of lower symmetry was looked for, except any that an order of spins or orbitals brings, so the crystal may be unstable against one.", "The hull is built from a list of measured and predicted phases of these elements, in the same method. Most of those were relaxed by a learned potential and then loosely by DFT, which in a few left the potential's cell as it was.", "In our tests the cohesive energies of 22 transition metals missed by 0.4 eV per atom on average, and a compound carries its elements' errors in proportion.", "The states at the Fermi level are averaged over about 0.1 eV.", "The formation energy is relative to double hcp La, hcp Sc (ferromagnetic in r²SCAN, unlike the real metal; the moments lower that metal by about 40 meV per Sc atom), fcc Ag and α-Ga.", "Our list of phases has no other structure of this formula, so none was compared."], "structure": {"cell": {"a": 7.241}, "sites": [["La", "4a", 0, 0, 0], ["Sc", "4b", 0.5, 0.5, 0.5], ["Ag", "4c", 0.25, 0.25, 0.25], ["Ga", "4d", 0.75, 0.75, 0.75]], "relaxed_in": "r²SCAN", "before_relaxation": {"source": "a calculated one from the Alexandria database", "space_group": "F-43m", "cell": {"a": 7.259}, "sites": [["La", "4a", 0, 0, 0], ["Sc", "4b", 0.5, 0.5, 0.5], ["Ag", "4c", 0.25, 0.25, 0.25], ["Ga", "4d", 0.75, 0.75, 0.75]]}}, "values": {"formation_energy_eV_per_atom": -0.405, "energy_above_hull_meV_per_atom": 97, "cohesive_energy_eV_per_atom": 3.82, "band_gap_eV": 0.0, "states_at_fermi_level_per_eV_per_atom": 0.75, "unenhanced_sommerfeld_coefficient_mJ_per_K2_per_mol_of_atoms": 1.76, "density_g_per_cm3": 6.32, "volume_Å3_per_atom": 23.73, "magnetic_order": "none", "dimensions_of_bonding": 3, "is_polar": false, "nearest_neighbours_Å": {"La–Ag": 3.14, "Sc–Ga": 3.14}, "neighbours": {"La": "4 Ag at 3.14 Å, 4 Ga at 3.14 Å and 6 Sc at 3.62 Å", "Sc": "4 Ga at 3.14 Å, 4 Ag at 3.14 Å and 6 La at 3.62 Å", "Ag": "4 La at 3.14 Å and 4 Sc at 3.14 Å", "Ga": "4 Sc at 3.14 Å and 4 La at 3.14 Å"}, "shortest_distances_of_other_pairs_Å": {"Ag–Ga": 3.62}, "lowest_mixture_of_other_formulas": [{"formula": "Sc3Ga2", "space_group": "I4/mcm", "share_of_atoms": 0.417, "formation_energy_eV_per_atom": -0.643, "structure_is_from": "the Materials Project"}, {"formula": "LaAg2", "space_group": "Imma", "share_of_atoms": 0.25, "formation_energy_eV_per_atom": -0.3, "structure_is_from": "the Materials Project"}, {"formula": "LaGa", "space_group": "Cmcm", "share_of_atoms": 0.167, "formation_energy_eV_per_atom": -0.69, "structure_is_from": "the Materials Project"}, {"formula": "LaAg", "space_group": "Pnma", "share_of_atoms": 0.167, "formation_energy_eV_per_atom": -0.268, "structure_is_by_analogy": true}], "energy_above_that_mixture_meV_per_atom": 97}, "notes_on_the_results": {"notes": ["No lower state came from starting with parallel or opposed spins."]}, "run_times": {"relaxation_and_ground_state": ["The learned potential PET-MAD, first guess at the structure, which DFT may not use (4 atoms): 14 s on 4 vCPUs (AMD EPYC).", "r²SCAN single point, 9 runs: from 5 s (4 atoms, 7×7×7 k-mesh, light settings) to 26 s (8 atoms, 256 k-points, spin-polarised, light settings) on 4 vCPUs, summing to 88 s.", "r²SCAN relaxation, 2 runs (4 atoms): 8 s (432 k-points, 4 steps) and 21 s (13×13×13 k-mesh, 3 steps) on 4 vCPUs (AMD EPYC).", "r²SCAN single point with band energies (4 atoms, 8×8×8 k-mesh, bands at 96 k-points): 9 s on 4 vCPUs (Intel Xeon).", "Together these used 9.3 vCPU-minutes."]}}